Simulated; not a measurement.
{"formula": "Li2AuPS4", "space_group": "I-4", "property": "relaxed structure and formation energy", "method": {"name": "r²SCAN", "program": "dft", "known_error": "On compounds other than oxides and halides in our tests, it missed measured formation enthalpies by 0.06 eV per atom and volumes by 1.6% on average. Its competing phases and elements may have used any of our builds. Put on one zero, their energies agreed within 0.13 meV per atom in nine of ten, but about one magnetic run in fifty ended in another state."}, "notes": ["A learned potential took the relaxation's first steps, and DFT finished it. No distortion of lower symmetry was looked for, except any that an order of spins or orbitals brings, so the crystal may be unstable against one.", "The values with spin–orbit coupling rest on a further run, with no atom moved. All the others leave it out.", "The hull is built from a list of measured and predicted phases of these elements, in the same method. Most of those were relaxed by a learned potential and then loosely by DFT, which in a few left the potential's cell as it was.", "In our tests the cohesive energies of 22 transition metals missed by 0.4 eV per atom on average, and a compound carries its elements' errors in proportion.", "A label such as Li1 counts that element's sites, in the structure's order.", "The formation energy is relative to bcc Li, fcc Au, black P (measured enthalpies usually start from red P or else from white P, which lies higher) and orthorhombic S₈.", "Our list of phases has no other structure of this formula, so none was compared.", "The gap in r²SCAN is typically 20 to 30% too narrow, by our tests."], "values": {"formation_energy_eV_per_atom": -0.716, "energy_above_hull_meV_per_atom": 85, "cohesive_energy_eV_per_atom": 3.44, "band_gap_eV": 2.33, "gap_is_direct": true, "least_direct_gap_eV": 2.33, "density_g_per_cm3": 3.83, "volume_Å3_per_atom": 20.05, "magnetic_order": "none", "formation_energy_with_spin_orbit_eV_per_atom": -0.713, "band_gap_with_spin_orbit_eV": 2.27, "least_direct_gap_with_spin_orbit_eV": 2.27, "dimensions_of_bonding": 3, "is_polar": false, "nearest_neighbours_Å": {"P–S": 2.06, "Li–S": 2.41, "Au–S": 2.49}, "neighbours": {"Li1": "4 S at 2.41 Å [LiS₄ tetrahedron]", "Li2": "4 S at 2.51 Å [LiS₄ tetrahedron, angles 103 to 124°]", "Au": "4 S at 2.49 Å [AuS₄ tetrahedron]", "P": "4 S at 2.06 Å", "S": "1 P at 2.06 Å, 2 Li at 2.41 and 2.51 Å and 1 Au at 2.49 Å"}, "shortest_distances_of_other_pairs_Å": {"Li–Li": 3.81, "Li–Au": 3.81}, "lowest_mixture_of_other_formulas": [{"formula": "Li4P2S6", "space_group": "P-3m1", "share_of_atoms": 0.75, "formation_energy_eV_per_atom": -1.025}, {"formula": "AuS", "space_group": "C2/m", "share_of_atoms": 0.25, "formation_energy_eV_per_atom": -0.126, "structure_is_from": "our own calculations"}], "energy_above_that_mixture_meV_per_atom": 85}, "structure": {"cell": {"a": 5.537, "c": 10.464}, "sites": [["Li", "2a", 0, 0, 0], ["Li", "2c", 0, 0.5, 0.25], ["Au", "2b", 0, 0, 0.5], ["P", "2d", 0, 0.5, 0.75], ["S", "8g", 0.2094, 0.2774, 0.862]], "relaxed_in": "r²SCAN", "before_relaxation": {"source": "a calculated one from the Alexandria database", "space_group": "I-4", "cell": {"a": 5.556, "c": 10.631}, "sites": [["Li", "2a", 0, 0, 0], ["Li", "2c", 0, 0.5, 0.25], ["Au", "2b", 0, 0, 0.5], ["P", "2d", 0, 0.5, 0.75], ["S", "8g", 0.2098, 0.2773, 0.8612]]}}, "notes_on_the_results": {"notes": ["Through its 4 S, each Li shares corners with 4 Li (Li–S–Li 101°), 4 Au and 4 P. Through its 4 S, Au shares corners with 8 Li and 4 P. Through its 4 S, P shares corners with 8 Li and 4 Au.", "No moments survive from a start with parallel spins.", "The band gap is direct, at the zone-boundary point k = (0.5, 0.5, 0). Here k is in the reciprocal axes of the conventional cell."]}, "run_times": {"relaxation_and_ground_state": ["The learned potential PET-MAD, first guess at the structure, which DFT may not use (8 atoms): 13 s on 4 vCPUs (AMD EPYC).", "r²SCAN single point, 3 runs (8 atoms): from 6 s (36 k-points) to 15 s (4×4×4 k-mesh, spin-polarised) on 4 vCPUs (Intel Xeon), summing to 33 s.", "r²SCAN relaxation (8 atoms, 4×4×4 k-mesh, 5 steps): 16 s on 4 vCPUs (Intel Xeon).", "r²SCAN single point with band energies, 2 runs (8 atoms, 4×4×4 k-mesh): 7 s (bands at 5 k-points) and 14 s (bands at 82 k-points) on 4 vCPUs (Intel Xeon).", "r²SCAN+SOC single point with band energies (8 atoms, 36 k-points, bands at 7 k-points): 12 s on 4 vCPUs (Intel Xeon).", "Together these used 6.3 vCPU-minutes."]}}